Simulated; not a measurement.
{"formula": "MgCdTe2", "space_group": "I-42d", "property": "core-level binding energy in X-ray photoemission", "of": {"line": "Cd 3d5/2"}, "method": {"name": "HSE06 without the valence electrons' spin–orbit coupling, with a core electron taken out of one atom in a supercell of 64 atoms, and the valence electrons relaxed (ΔSCF)", "program": "dft", "known_error": "In our tests without moments, this calculation in HSE06 put 15 measured lines of elements past Ti too low by 0.4 to 2.8 eV, so only differences between one element's crystals should be set against measurements."}, "notes": ["The hole leaves the supercell charged. The DFT code adds 0.26 eV for its periodic images, with the electrons' permittivity of 6.0 that it gives in r²SCAN.", "Counted from the valence band's top, an energy tells as much of that top as of the atom's charge, and a spectrum that is counted from the Fermi level would lie higher.", "If the valence band's top is mainly of the p states of Te, spin–orbit coupling would raise it, and the energy with it, by tenths of an eV.", "The energies are the calculation's own, with no measured line to set their scale. In the supercell, the DFT code's search for a lower state of the electrons was off. Satellites, vibrations and surfaces are left out.", "The remaining notes are on the crystal's structure and ground state.", "The gap in r²SCAN+rVV10 is typically 20 to 30% too narrow, by our tests.", "With spin–orbit coupling a gap in r²SCAN+rVV10 is usually too narrow, so it needn't be nearer the real one than the gap without."], "values": {"binding_energy_from_the_valence_band_top_eV": 401.92, "counted_from": "the valence band's top"}, "structure": {"cell": {"a": 6.471, "c": 12.977}, "sites": [["Mg", "4a", 0, 0, 0], ["Cd", "4b", 0, 0, 0.5], ["Te", "8d", 0.2441, 0.25, 0.125]], "relaxed_in": "r²SCAN+rVV10", "starting_structure": "a calculated one from the Materials Project"}, "ground_state": {"method": "r²SCAN+rVV10", "program": "dft", "energy_above_hull_meV_per_atom": 3, "magnetic_order": "none"}, "notes_on_the_results": {"notes": ["The same calculation in plain r²SCAN gives 404.44 eV. Part of that difference is the core's own, and alike in all of the element's crystals."]}, "run_times": {"this_property": ["HSE06 single point (8 atoms, 32 k-points): 21 s on 16 vCPUs (AMD EPYC).", "r²SCAN DFPT permittivity and Born charges with their ground state (8 atoms, 75 k-points, further k-points of its own for the field's response): 35 s on 16 vCPUs (AMD EPYC).", "pydefect, image-charge correction: 2 s on 4 vCPUs (AMD EPYC).", "HSE06 ΔSCF core-level binding energy from a ground state and a spin-polarised core-hole run (64 atoms, 4 k-points): 88 min on 32 vCPUs (AMD EPYC).", "r²SCAN+rVV10 single point (8 atoms, 32 k-points): 11 s on 4 vCPUs (AMD EPYC).", "r²SCAN single point (8 atoms, 32 k-points): 9 s on 4 vCPUs (AMD EPYC).", "r²SCAN ΔSCF core-level binding energy from a ground state and a spin-polarised core-hole run (64 atoms, 4 k-points): 2.5 min on 16 vCPUs (AMD EPYC).", "Together these used 48 vCPU-hours."]}}